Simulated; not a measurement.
{"formula": "Mn2FeSi", "space_group": "F-43m", "property": "plasma frequency and Fermi velocity", "method": {"name": "r²SCAN", "program": "The DFT code and BoltzTraP2 26.3.1", "known_error": "In our tests on 28 metals, its plasma frequencies missed the measured ones by 13% in the median and were mostly too high, most of all in the magnets Fe and FeSn, at 1.7 and 2.6 times the measured."}, "notes": ["BoltzTraP2 interpolated the bands from 165 irreducible k-points. The sums over the Fermi surface are at 300 K, without spin–orbit coupling. The plasma frequency is Drude's, unscreened. All electrons are taken to have one mean free path λ, which isn't calculated. Correlations that make electrons heavier are left out.", "These are the figures of the magnetic order that is given, and can change much with that order.", "The remaining notes are on the crystal's structure and ground state.", "r²SCAN puts the magnetic metals Cr, Fe and Co too low in energy beside many of their compounds, so one that has been made can seem unstable, most of all where that element is among its competing phases.", "r²SCAN can give a metal moments that are too large, or that the real one lacks, and can choose the wrong order."], "caution": "The crystal's structure or ground state is in some doubt; see the notes after the results.", "values": {"plasma_frequency_eV": 1.7, "rms_fermi_velocity_1e5_m_per_s": 1.73, "resistivity_times_mean_free_path_1e-16_ohm_m2": 30.9, "spin_polarisation_of_current_percent": 100}, "structure": {"cell": {"a": 5.653}, "sites": [["Mn", "4a", 0, 0, 0], ["Mn", "4c", 0.25, 0.25, 0.25], ["Fe", "4b", 0.5, 0.5, 0.5], ["Si", "4d", 0.75, 0.75, 0.75]], "relaxed_in": "r²SCAN", "starting_structure": "a calculated one from the Open Quantum Materials Database"}, "ground_state": {"method": "r²SCAN", "program": "dft", "energy_above_hull_meV_per_atom": 53, "magnetic_order": "ferrimagnetic"}, "notes_on_the_results": {"notes": ["The mean plasma frequency is 1.70 eV for the majority spin and 0.00 eV for the minority spin, which add in squares. In these sums the two spins have 0.42 and 0.00 states per eV and atom. With one relaxation time, the current's spin polarisation is 100%, in favour of the majority spin.", "The remaining notes are on the crystal's structure and ground state.", "Learned potentials relaxed some other structures of this formula and put them higher, and DFT didn't calculate them, so one may still be lower."]}, "run_times": {"this_property": ["r²SCAN single point with band energies, 3 runs (4 atoms, 17×17×17 k-mesh, spin-polarised): from 17 s (bands at 72 k-points) to 28 s (bands at 320 k-points) on 4 vCPUs (AMD EPYC), summing to 65 s.", "BoltzTraP2, band interpolation and Boltzmann transport, 2 runs (4 atoms, 9 bands): 5 s (72 irreducible k-points) and 5 s (165 irreducible k-points) on 4 vCPUs (Intel Xeon).", "Together these used 5.0 vCPU-minutes."]}}